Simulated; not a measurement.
{"formula": "La2Cu7Ga3", "space_group": "P2/m", "property": "plasma frequency and Fermi velocity", "method": {"name": "r²SCAN", "program": "The DFT code and BoltzTraP2 26.3.1", "known_error": "In our tests on 28 metals, its plasma frequencies missed the measured ones by 13% in the median and were mostly too high, most of all in the magnets Fe and FeSn, at 1.7 and 2.6 times the measured."}, "notes": ["BoltzTraP2 interpolated the bands from 5957 irreducible k-points. The sums over the Fermi surface are at 300 K, without spin–orbit coupling. The plasma frequency is Drude's, unscreened. All electrons are taken to have one mean free path λ, which isn't calculated. Correlations that make electrons heavier are left out."], "structure": {"cell": {"a": 5.215, "b": 4.17, "c": 9.029, "beta": 90.72}, "sites": [["La", "2m", 0.2532, 0, 0.2495], ["Cu", "1b", 0, 0.5, 0], ["Cu", "1e", 0.5, 0.5, 0], ["Cu", "1f", 0, 0.5, 0.5], ["Cu", "2m", 0.2404, 0, 0.5825], ["Cu", "2m", 0.2507, 0, 0.9199], ["Ga", "1h", 0.5, 0.5, 0.5], ["Ga", "2n", 0.2371, 0.5, 0.7568]], "relaxed_in": "r²SCAN", "starting_structure": "a calculated one, made by putting other elements into a structure from the Materials Project or the Crystallography Open Database and relaxing it with the learned potential PET-OMat"}, "values": {"plasma_frequency_eV": 4.58, "rms_fermi_velocity_1e5_m_per_s": 5.58, "resistivity_times_mean_free_path_1e-16_ohm_m2": 13.8, "lowest_plasma_frequency_eV": 4.12, "highest_plasma_frequency_eV": 4.8, "resistivity_times_mean_free_path_along_best_axis_1e-16_ohm_m2": 12.7, "resistivity_times_mean_free_path_along_worst_axis_1e-16_ohm_m2": 15.9}, "ground_state": {"method": "r²SCAN", "program": "dft", "energy_above_hull_meV_per_atom": 15, "magnetic_order": "none"}, "notes_on_the_results": {"notes": ["The plasma frequency is 4.80 eV at 16° from c, 4.79 along b and 4.12 at 16° from the normal to the bc plane, with a root mean square of 4.58. On their own k-mesh, these sums have 0.42 states per eV and atom at the Fermi level.", "The resistivity times λ is 12.7 × 10⁻¹⁶ Ω m² at 18° from c, 13.1 along b and 15.9 at 18° from the normal to the bc plane, with a harmonic mean of 13.8."]}, "run_times": {"this_property": ["r²SCAN single point with band energies, 17 runs (12 atoms, 252 k-points): from 13 s (bands at 110 k-points) to 40 s (bands at 851 k-points) on 16 vCPUs (AMD EPYC), summing to 9.0 min.", "BoltzTraP2, band interpolation and Boltzmann transport, 4 runs (12 atoms, 8 bands): from 4 s (276 irreducible k-points) to 31 s (2,094 irreducible k-points) on 4 vCPUs (AMD EPYC), summing to 51 s.", "BoltzTraP2, band interpolation and Boltzmann transport (12 atoms, 8 bands, 5,957 irreducible k-points): 92 s on 32 vCPUs (AMD EPYC).", "Together these used 3.3 vCPU-hours."]}}